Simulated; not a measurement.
{"formula": "BiRe2O6", "space_group": "C2/c", "property": "Bader charges", "method": {"name": "r²SCAN, with Bader's analysis of the density", "program": "our DFT code", "known_error": "In our tests on over 100 crystals, our DFT code's and VASP's mean charges of an element differed by 0.01 e in the median, and by about 0.3 e at most, in perchlorates, where our DFT code's match a calculation with all the electrons."}, "notes": ["Sites are numbered by element in the order of the structure's list, and are given only where an element's atoms differ by 0.05 e or more.", "A Bader charge is not an oxidation state: in a salt it's usually smaller, and in an alloy it also counts how the atoms share the space.", "Our own script averages the atoms' charges, and gives any maximum of the density on a bond between two like atoms of a non-metal or metalloid to those atoms.", "Electrons between the atoms, as in an electride, count as an atom's unless the density has a maximum there.", "The values leave out spin–orbit coupling."], "structure": {"cell": {"a": 16.089, "b": 4.93, "c": 5.534, "beta": 92.3}, "sites": [["Bi", "4e", 0, 0.2241, 0.25], ["Re", "8f", 0.1817, 0.265, 0.8897], ["O", "8f", 0.0709, 0.096, 0.9175], ["O", "8f", 0.1397, 0.4738, 0.614], ["O", "8f", 0.2157, 0.0201, 0.1694]], "relaxed_in": "r²SCAN", "starting_structure": "a calculated one from the Materials Project"}, "values": {"mean_charges_e": {"Bi": 1.98, "Re": 2.37, "O": -1.12}, "charges_of_unlike_sites_e": {"O1": -1.19, "O2": -1.1, "O3": -1.07}, "mean_basin_volumes_Å3": {"Bi": 19.0, "Re": 10.2, "O": 11.7}}, "ground_state": {"method": "r²SCAN", "program": "our DFT code", "energy_above_hull_meV_per_atom": 0, "magnetic_order": "none"}, "run_times": {"this_property": ["Our DFT code, r²SCAN single point with Bader charges (18 atoms, 400 k-points): 15 s on 16 vCPUs (AMD EPYC)."]}}